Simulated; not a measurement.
{"material": "amorphous Si₇₃B₂₇ oxynitride with 73% N", "nominal_atomic_percent": {"B": 11.41, "N": 42.15, "O": 15.59, "Si": 30.85}, "how_its_cells_were_made": "The learned potential PET-MAD-S 1.6 cooled 6 melts of about 98 atoms (starting temperature 3800 to 4500 K) at 110 to 120 K/ps, with its pressure corrected to DFT's, to 45% of their starting temperature, and then to 300 K in a few ps. VASP, in r²SCAN+rVV10 without spin, then relaxed each glass's atoms and volume at 0 K. Springs kept the hot anions from pairing. So fast a quench leaves more disorder than a real glass has, and the composition may really crystallise or unmix.", "cell": "Number 1 of 6. One cell's values scatter about the glass's.", "atoms_in_the_cell": {"B": 11, "N": 41, "O": 15, "Si": 30}, "structure": {"method": "A learned potential's quench, last relaxed in r²SCAN+rVV10 by our DFT code.", "cubic_cell_side_angstrom": 10.101, "positions_angstrom": {"B": [[0.27, 8.38, 6.01], [5.16, 1.88, 8.79], [1.93, 1.13, 3.39], [9.6, 9.87, 1.38], [8.31, 2.89, 9.12], [3.97, 8.61, 9.05], [3.16, 7.06, 2.9], [7.62, 8.9, 7.8], [3.59, 9.82, 6.61], [1.95, 8.89, 7.8], [1.31, 6.11, 6.65]], "N": [[7.36, 2.57, 5.11], [4.27, 9.2, 0.25], [8.52, 4.06, 2.96], [5.08, 6.27, 5.66], [1.57, 7.8, 8.67], [2.7, 6.46, 6.76], [0.83, 4.38, 1.53], [2.98, 1.01, 6.32], [7.22, 8.15, 6.43], [0.42, 2.11, 6.42], [7.74, 3.16, 0.3], [9.09, 1.12, 1.35], [9.36, 8.83, 2.3], [2.28, 5.17, 9.42], [3.8, 2.59, 8.83], [3.53, 3.68, 1.36], [6.13, 4.84, 2.11], [4.29, 7.21, 8.82], [3.94, 9.0, 5.48], [7.88, 2.98, 7.68], [6.9, 6.03, 8.0], [8.81, 8.0, 8.64], [4.27, 6.38, 2.27], [0.33, 6.96, 6.11], [2.97, 3.65, 6.15], [6.0, 1.31, 9.81], [3.05, 0.44, 2.84], [5.35, 1.71, 7.32], [0.06, 4.34, 4.75], [6.68, 2.16, 2.4], [6.96, 9.75, 1.28], [0.27, 6.95, 0.67], [1.05, 9.34, 6.74], [3.3, 9.33, 7.96], [8.27, 0.17, 7.02], [7.95, 5.57, 5.35], [2.25, 7.97, 2.2], [0.01, 6.4, 3.34], [9.51, 2.03, 8.95], [0.42, 9.7, 0.22], [7.43, 9.98, 4.04]], "O": [[1.65, 2.45, 3.11], [1.17, 0.52, 4.35], [5.16, 1.12, 4.43], [6.49, 9.02, 8.68], [9.45, 5.27, 9.2], [6.43, 6.83, 0.39], [4.72, 8.88, 2.88], [4.2, 4.18, 3.96], [1.59, 2.01, 0.5], [9.46, 8.77, 5.07], [5.6, 4.01, 6.35], [0.85, 4.87, 7.08], [4.99, 4.81, 9.46], [2.88, 6.8, 4.23], [7.01, 7.45, 2.83]], "Si": [[0.17, 1.3, 0.13], [7.33, 1.41, 0.98], [9.55, 6.12, 4.94], [1.35, 0.75, 5.94], [2.76, 6.55, 8.5], [8.01, 9.39, 5.55], [6.72, 6.51, 6.27], [7.65, 8.97, 2.62], [0.72, 5.41, 0.13], [3.7, 7.27, 5.57], [4.23, 9.96, 4.03], [6.69, 1.44, 3.92], [3.46, 9.2, 1.79], [4.35, 4.61, 5.52], [3.69, 2.34, 7.1], [9.05, 1.69, 7.36], [8.4, 6.39, 8.67], [5.94, 9.73, 10.05], [6.55, 2.73, 6.68], [0.18, 8.19, 9.57], [0.49, 7.62, 2.24], [7.29, 3.67, 1.84], [10.06, 4.71, 2.95], [3.61, 4.01, 9.75], [4.47, 4.65, 2.44], [1.96, 3.08, 1.65], [5.99, 6.54, 1.96], [5.64, 6.25, 9.17], [1.16, 3.65, 6.06], [8.26, 3.96, 4.65]]}}, "density": {"method": "The volume that VASP's r²SCAN+rVV10 gave after the learned potential's quench.", "known_error": "It was 4% from the measured density (root mean square) in 45 oxide glasses and dense films.", "g_per_cm3": 2.86}, "thermal_conductivity": {"method": "Calculated by the harmonic theory of Allen and Feldman, in r²SCAN+rVV10 without spin, by our plane-wave PAW DFT code. That relaxed the cell's atoms again at its volume, to 0.003 eV/Å, and found its force constants by perturbation theory, at 500 eV and Γ. They were interpolated to 4×4×4 wavevectors, with the long-ranged forces of the Born charges. A mode's diffusivity sums its couplings to the others by the heat flux, and we gave that sum's delta function a Gaussian's standard deviation of 2 meV, which is four spacings of the lower half of the modes. The modes have Bose–Einstein statistics, and the structure is frozen at every temperature. Anharmonicity, the long free paths of sound waves, any electrons' heat and a film's interfaces are left out.", "known_error": "It usually reads low, and it failed its check on films. For about 55 bulk oxide glasses at room temperature, it gave a median 0.8 of the measured value, and 0.65 to 1.1 for eight in ten. About a quarter of those were measured as diffusivities, which we multiplied by our own heat capacities. For 19 oxide and nitride films the median was 0.8 too, but that range was 0.5 to 1.6, and it predicted the changes between one laboratory's films no better than assuming none. In–Zn and In–Ga–Zn oxides read 0.45 to 0.75, and no oxide of Hf or Zr could be checked. Other temperatures are nearly unchecked, and the cold values can be much lower still, as Si₃N₄'s was at 100 K.", "cautions": ["Some of these results are doubtful; see the notes after them."], "at_300_k_w_per_m_k": 1.29, "along_x_y_and_z_at_300_k_w_per_m_k": [1.21, 1.27, 1.4], "by_temperature_w_per_m_k": {"100 K": 0.477, "150 K": 0.765, "200 K": 0.989, "250 K": 1.16, "300 K": 1.29, "400 K": 1.47, "500 K": 1.58, "600 K": 1.65}, "notes_on_the_results": {"cautions": ["In this cell, halving or doubling the Gaussian changes the value at 100 K by 17%."]}}, "dielectric_response": {"method": "Perturbation theory in r²SCAN+rVV10 by our DFT code, on a shifted 2×2×2 mesh, with the ions' part from the harmonic modes at Γ. One soft mode can dominate that part in a cell.", "known_error": "These weren't themselves checked against measurements. In 356 oxide cells both constants were a median 2% above those of a method in VASP, whose static constant erred by about 25% against measured oxides. That one was 1.6 to 1.8 times too high for five of nine films with much La or Zr, and only 0.4 to 0.6 of the four highest measured constants, those of Nb₂O₅, SrTa₂O₆, LaLuO₃ and a bismuth borate.", "electronic_dielectric_constant": 3.66, "static_dielectric_constant": 7.15, "mean_born_charges_e": {"B": 2.17, "N": -2.3, "O": -1.95, "Si": 3.32}}, "run_times": ["r²SCAN+rVV10 relaxation, perturbation theory with a field and Allen–Feldman sums in our DFT code (97 atoms): 302 s on 16 vCPUs (AMD EPYC)."]}